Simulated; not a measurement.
{"formula": "Sr2MnN3", "space_group": "P-1", "property": "phonon spectrum", "method": {"name": "harmonic phonons by finite displacements in r²SCAN", "program": "The DFT code for the forces and phonopy 4.13 for the interpolation, with our own scripts for the force constants and sums", "known_error": "In our tests of r²SCAN on magnetic insulators, mostly with a U, the highest optical frequency at Γ, without any longitudinal shift, was typically 1% from the measured one and at worst 35% (17 crystals), and the entropy, which lacks the spins' part, up to 22% too low (4)."}, "notes": ["The force constants are from frozen waves at 8 distinct wavevectors, on a superlattice that is at least 11 Å across.", "The LO–TO splitting is from Born charges and ε∞ found by perturbation theory with PBEsol+U, on the crystal as relaxed in PBEsol+U, with a U of 3.9 eV on Mn, so the longitudinal modes and the highest frequency are less sure than the rest.", "The sums over the modes are given whether or not the crystal survives to each temperature, and leave out anharmonicity, thermal expansion and the spins' part.", "An instability between the calculated wavevectors could be missed, as could a weak one to a uniform strain.", "The Debye temperature is that of a Debye spectrum with the same mean frequency, and can lie far from the usual one, which rests on the sound waves.", "The dispersion's lines are in the reciprocal axes of the conventional cell, and run from Γ up to the wave that doubles the primitive cell. A point with * is interpolated, which is least sure for the lowest branches, and can make a real mode imaginary. At ζ = 0 the longitudinal modes have their shift for that direction.", "Wavevectors q are in the reciprocal axes of the conventional cell.", "The remaining notes are on the crystal's structure and ground state.", "r²SCAN can choose the wrong magnetic order, or give one to a crystal that really has none."], "caution": "The crystal's structure or ground state is in some doubt; see the notes after the results.", "structure": {"cell": {"a": 5.662, "b": 5.952, "c": 6.641, "alpha": 73.13, "beta": 68.42, "gamma": 64.2}, "sites": [["Sr", "2i", 0.0807, 0.1885, 0.1619], ["Sr", "2i", 0.3418, 0.5566, 0.301], ["Mn", "2i", 0.3632, 0.0587, 0.6805], ["N", "2i", 0.1488, 0.3604, 0.7368], ["N", "2i", 0.3054, 0.9285, 0.4904], ["N", "2i", 0.3846, 0.8373, 0.9109]], "relaxed_in": "r²SCAN", "starting_structure": "a guess, made by putting other elements into another crystal's structure, and relaxing or resizing it with learned potentials"}, "values": {"has_imaginary_modes": false, "highest_frequency_cm-1": 838, "optical_frequencies_at_gamma_cm-1": [96, 114, 115, 118, 123, 144, 152, 155, 162, 168, 175, 175, 191, 205, 238, 270, 281, 299, 305, 336, 355, 366, 389, 440, 458, 544, 590, 682, 685, 696, 736, 776, 838], "frequencies_at_zone_boundary_cm-1": {"q = (1/2, 0, 1/2)": [66, 71, 92, 107, 108, 112, 120, 131, 142, 150, 160, 162, 174, 180, 184, 192, 209, 225, 279, 298, 305, 322, 340, 342, 386, 402, 438, 440, 550, 590, 696, 707, 714, 750, 793, 831], "q = (1/2, 0, 0)": [70, 86, 96, 102, 102, 117, 117, 120, 138, 144, 153, 159, 174, 182, 194, 197, 203, 232, 276, 293, 303, 315, 336, 346, 384, 407, 432, 453, 548, 590, 677, 709, 735, 739, 793, 825], "q = (0, 0, 1/2)": [71, 74, 84, 88, 105, 119, 123, 136, 142, 149, 155, 165, 168, 173, 178, 190, 209, 226, 259, 280, 312, 325, 336, 345, 367, 394, 434, 445, 545, 605, 664, 696, 719, 746, 819, 833], "q = (1/2, 1/2, 1/2)": [72, 74, 101, 102, 105, 112, 119, 132, 132, 146, 152, 160, 180, 190, 195, 197, 200, 230, 277, 287, 303, 330, 342, 353, 359, 415, 429, 468, 554, 591, 689, 707, 718, 730, 790, 831], "q = (1/2, 1/2, 0)": [74, 80, 87, 102, 106, 110, 117, 129, 145, 154, 158, 169, 180, 189, 192, 204, 213, 232, 267, 282, 296, 324, 339, 350, 381, 405, 442, 446, 553, 588, 685, 707, 729, 740, 798, 825], "q = (0, 1/2, 0)": [75, 76, 89, 94, 114, 114, 125, 138, 143, 150, 163, 169, 169, 176, 183, 196, 206, 228, 268, 285, 290, 300, 335, 340, 367, 418, 434, 461, 546, 588, 692, 710, 743, 776, 802, 830], "q = (0, 1/2, 1/2)": [81, 84, 102, 105, 109, 112, 118, 125, 133, 148, 152, 155, 175, 176, 184, 194, 205, 222, 245, 292, 303, 323, 333, 347, 355, 421, 434, 442, 547, 598, 692, 705, 737, 771, 784, 835]}, "dispersion_cm-1": {"(ζ, 0, 0)": {"ζ = 0": [0, 0, 0, 96, 114, 115, 123, 125, 144, 152, 155, 168, 172, 175, 191, 193, 228, 238, 281, 285, 300, 305, 336, 355, 366, 390, 445, 458, 544, 593, 683, 685, 729, 736, 792, 838], "ζ = 1/4*": [49, 58, 79, 98, 108, 115, 119, 125, 137, 147, 152, 157, 176, 179, 192, 196, 221, 237, 276, 288, 299, 309, 337, 352, 375, 398, 439, 456, 546, 591, 676, 704, 729, 737, 792, 833], "ζ = 1/2": [70, 86, 96, 102, 102, 117, 117, 120, 138, 144, 153, 159, 174, 182, 194, 197, 203, 232, 276, 293, 303, 315, 336, 346, 384, 407, 432, 453, 548, 590, 677, 709, 735, 739, 793, 825]}, "(0, ζ, 0)": {"ζ = 0": [0, 0, 0, 96, 114, 118, 121, 123, 144, 155, 159, 163, 168, 175, 191, 205, 219, 238, 272, 282, 305, 309, 336, 355, 366, 400, 450, 458, 544, 590, 685, 692, 736, 776, 801, 838], "ζ = 1/4*": [42, 52, 92, 101, 105, 111, 122, 127, 143, 150, 155, 166, 169, 171, 193, 204, 211, 232, 274, 278, 297, 306, 337, 346, 366, 410, 442, 460, 545, 589, 690, 701, 735, 781, 800, 834], "ζ = 1/2": [75, 76, 89, 94, 114, 114, 125, 138, 143, 150, 163, 169, 169, 176, 183, 196, 206, 228, 268, 285, 290, 300, 335, 340, 367, 418, 434, 461, 546, 588, 692, 710, 743, 776, 802, 830]}, "(0, 0, ζ)": {"ζ = 0": [0, 0, 0, 96, 114, 118, 123, 123, 144, 152, 155, 162, 168, 175, 178, 191, 238, 249, 270, 282, 299, 305, 336, 355, 366, 393, 441, 458, 544, 611, 685, 687, 699, 736, 822, 838], "ζ = 1/4*": [38, 46, 83, 92, 107, 111, 121, 129, 140, 149, 159, 164, 166, 175, 180, 187, 227, 234, 270, 277, 306, 316, 337, 350, 366, 394, 438, 452, 544, 608, 670, 695, 711, 740, 821, 835], "ζ = 1/2": [71, 74, 84, 88, 105, 119, 123, 136, 142, 149, 155, 165, 168, 173, 178, 190, 209, 226, 259, 280, 312, 325, 336, 345, 367, 394, 434, 445, 545, 605, 664, 696, 719, 746, 819, 833]}}, "density_of_states": {"bin_width_cm-1": 50, "percent_of_modes": [1, 9, 18, 16, 6, 6, 10, 4, 6, 2, 2, 3, 0, 4, 6, 3, 4]}, "mean_frequency_cm-1": 326, "mean_frequency_by_element_cm-1": {"Sr": 132, "Mn": 343, "N": 450}, "debye_temperature_of_the_mean_frequency_K": 626, "widest_gap_cm-1": 76, "branch_groups": [{"branches": 28, "range_cm-1": [0, 468], "kinetic_energy_percent": {"Sr": 43, "N": 41, "Mn": 17}}, {"branches": 1, "range_cm-1": [544, 554], "kinetic_energy_percent": {"N": 89, "Mn": 11}}, {"branches": 1, "range_cm-1": [587, 612], "kinetic_energy_percent": {"N": 79, "Mn": 21}}, {"branches": 6, "range_cm-1": [664, 838], "kinetic_energy_percent": {"N": 83, "Mn": 17}}], "zero_point_energy_meV_per_atom": 60.7, "vibrational_free_energy_meV_per_atom": {"50 K": 60, "100 K": 58, "200 K": 46, "298 K": 26, "600 K": -72, "1000 K": -258}, "vibrational_entropy_J_per_K_mol_atoms": {"50 K": 1.8, "100 K": 6.7, "200 K": 15.9, "298 K": 23.1, "600 K": 38.3, "1000 K": 50.5}, "isochoric_heat_capacity_J_per_K_mol_atoms": {"50 K": 4.2, "100 K": 10.1, "200 K": 16.5, "298 K": 19.7, "600 K": 23.2, "1000 K": 24.3}, "isochoric_specific_heat_at_298_K_J_per_g_K": 0.435, "mean_on_site_force_constant_N_per_m": {"Sr": 103, "Mn": 528, "N": 207}, "rms_displacement_along_one_axis_at_298_K_Å": {"Sr": 0.086, "Mn": 0.066, "N": 0.091}, "rms_displacement_along_one_axis_at_0_K_Å": {"Sr": 0.041, "Mn": 0.037, "N": 0.06}, "rms_displacement_by_axis_at_298_K_Å": {"Sr": {"a": 0.096, "b": 0.081, "c": 0.082}, "Mn": {"a": 0.072, "b": 0.066, "c": 0.064}, "N": {"a": 0.102, "b": 0.092, "c": 0.085}}}, "ground_state": {"method": "r²SCAN", "program": "dft", "energy_above_hull_meV_per_atom": 0, "magnetic_order": "antiferromagnetic"}, "notes_on_the_results": {"notes": ["The optical frequencies at Γ are without the shift of the longitudinal modes, which takes none above the highest.", "The zone's boundary is listed only where a wave doubles the cell. The softest mode there has 84% of its kinetic energy on Sr and 14% on N. Sr moves furthest.", "The forces are those of its calculated antiferromagnetic order at 0 K.", "The remaining notes are on the crystal's structure and ground state.", "Without a U, the gap in r²SCAN of a compound with moments on an open d shell can be several times too narrow."]}, "run_times": {"this_property": ["r²SCAN single point, 163 runs (spin-polarised): from 25 s (12 atoms, 384 k-points) to 1.8 min (24 atoms, 192 k-points) on 16 vCPUs (AMD EPYC), summing to 3.3 h.", "PBEsol+U single point, 4 runs (12 atoms, spin-polarised): from 10 s (36 k-points, light settings) to 20 s (48 k-points) on 4 vCPUs (AMD EPYC), summing to 63 s.", "PBEsol+U single point, 2 runs (12 atoms, spin-polarised): 20 s (210 k-points) and 30 s (256 k-points) on 16 vCPUs (AMD EPYC).", "PBEsol+U search for the lowest filling of the orbitals, 2 runs (12 atoms, 18 k-points, spin-polarised, light settings): 9 to 11 s each on 4 vCPUs (AMD EPYC).", "PBEsol+U relaxation (12 atoms, 100 k-points, spin-polarised, 5 steps): 24 s on 16 vCPUs (AMD EPYC).", "PBEsol+U single point with band energies, 3 runs (12 atoms, 210 k-points, spin-polarised): from 22 s (bands at 81 k-points) to 40 s (bands at 365 k-points) on 16 vCPUs (AMD EPYC), summing to 86 s.", "PBEsol+U DFPT permittivity and Born charges with their ground state (12 atoms, 210 k-points, further k-points of its own for the field's response, spin-polarised): 2.7 min on 16 vCPUs (AMD EPYC).", "phonopy, phonon spectrum and thermal properties from given force constants (12 atoms): 6 s on 4 vCPUs (AMD EPYC).", "phonopy, phonon density of states from given force constants (12 atoms): 4 s on 4 vCPUs (AMD EPYC).", "phonopy, phonon dispersion from given force constants (12 atoms): 2 s on 4 vCPUs (AMD EPYC).", "Together these used 55 vCPU-hours."]}}